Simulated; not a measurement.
{"step": "Al(CH3)2F* → Al(CH3)F* + CH3*", "face": "NiAl(110)", "about": "Part of a network of reactions for the thermal atomic layer deposition of NiAl on itself. The slab was cut from the crystal at rev-vdW-DF2's lattice (a = 2.881 Å), and is 6.2 Å thick, with its lowest 50% of atoms held and Al and Ni outermost. In rev-vdW-DF2 it had the lowest surface energy of 8 endings of 5 low-index faces that aren't polar, each in its smallest cell, at chemical potentials midway between those of the film's equilibria with its two neighbouring solids. In rev-vdW-DF2's tests of this slab with Cl, CO and an adatom, a finer k-mesh than the energies' moved an energy of adsorption by up to 0.02 eV (1.2%), a wider cell (where the site was the same) by 0.01 eV (1.1%), and more held layers by 0.04 eV (2.9%), where the percentages are of those energies' mean size.", "method": "Plane-wave PAW DFT in our DFT code. rev-vdW-DF2 made the structures and vibrations, from starts that learned potentials proposed, and r²SCAN+rVV10, optB88-vdW and RPBE are single points on those structures. optB88-vdW is close kin to rev-vdW-DF2, so their agreement shows little, and RPBE has no dispersion, so it binds large fragments too weakly. A star marks what is adsorbed. Each fragment is alone in its cell on a clean face, where a film that grows is crowded and rough. Energies are electronic, with no zero-point energy unless they say so. The slab is Al32Ni32, with its lowest 32 atoms held, in a cell of 0.94 nm² by 25 Å, with a dipole correction. Its k-mesh is 2×2 shifted for structures and 3×3 for energies, which are extrapolated from a Gaussian smearing of 0.2 eV. Each energy had a search for lower electronic states. rev-vdW-DF2's also tested for a magnet, and the other methods have spin only where it found one. Wavenumbers are with the slab held still, so by the reduced mass the stretch of a bond to one of its atoms is too low, by up to about half where that atom is much the lighter. Reactants and products are each at their lowest found, and apart, from runs that aren't among those timed here. Free molecules and solids were relaxed in rev-vdW-DF2 too, in cells and meshes of their own, and each method has one cutoff for them and the slab. Atoms count as bonded within 1.22 times the sum of their covalent radii plus 0.1 Å, and hollows of different stacking aren't told apart.", "search": "The learned potential PET-MAD began 18 scans and 40 guesses with the bonds half made, and refined the lowest, which it also tried at 24 other places. Another learned potential climbed from 32 copies of the lowest tops. DFT tried 3 of the lowest paths, and a lower one may exist. Moves between sites and conformers are taken to be faster than the step. One calculator jumped between all these structures, which is the likely cause of any warning on its trajectory's energy.", "known_errors": ["Against 15 barriers of small molecules on Ru, Rh, Ir and NiAl, derived from measurements (three are those of functionals that match molecular beams, one of them RPBE), the mean absolute error was 0.41 eV (46% of the mean size) in rev-vdW-DF2, 0.50 (55%) in r²SCAN+rVV10, 0.35 (39%) in optB88-vdW and 0.16 (18%) in RPBE. On average rev-vdW-DF2 put the 7 from the gas 0.56 eV (77%) too low, the 5 splittings on the surface 0.29 eV (31%) too low and the 3 recombinations 0.28 eV (22%) too high. In rev-vdW-DF2, 29 differences between them of over 0.2 eV (0.87 on average) were 58% off, and 86% had the right sign. So rev-vdW-DF2 missed our pass mark (0.2 eV and 25%, with differences under 50% off and 85% right in sign). RPBE met it. Trends between faces are barely tested. No measured case had a halogen, a precursor or a large ligand, or was on Mo or a silicide.", "In all 26 whole reactions that were checked against tabulated enthalpies (of metal halides, carbonyls and RuO₄), all four methods put the way from the gaseous precursor to the film too far uphill, by a mean 1.6 to 1.9 eV a molecule (47% to 57% of the mean size). Their spread doesn't show this error, and how it's shared among the steps is unknown.", "A random 162 steps were searched again on PET-MAD alone, about three times as hard and from another seed. In rev-vdW-DF2 its top was over 0.1 eV lower (about 14% of a typical barrier) in 24, and that much higher in 11. Only 10 of the lower ones were converged saddles that lead to the products, and those were at most 0.5 eV lower.", "As a test of the program alone, VASP made r²SCAN+rVV10 single points on the same structures for 1099 steps of smaller fragments without spin. Its barriers differed from our DFT code's by a mean 0.004 eV (0.6% of their mean size), and by at most 0.03."], "outcome": "The top is a saddle that was converged on DFT's forces, with a negative curvature along its mode. DFT relaxations from its two sides gave the structures before and after it. Those could stop at 0.05 eV/Å, so either may be a shelf and no true minimum.", "top_above_the_reactants_eV": {"rev-vdW-DF2": 0.26, "r²SCAN+rVV10": 0.22, "optB88-vdW": 0.29, "RPBE": 0.34, "range": "0.12 eV, 43% of their mean size (0.07 eV without RPBE)"}, "top_above_the_free_molecule_eV": {"rev-vdW-DF2": -1.02, "r²SCAN+rVV10": -1.25, "optB88-vdW": -1.06, "RPBE": -0.14, "range": "1.11 eV, 128% of their mean size (0.23 eV without RPBE)", "signs": "agree"}, "reaction_energy_eV": {"rev-vdW-DF2": 0.06, "r²SCAN+rVV10": -0.14, "optB88-vdW": 0.22, "RPBE": 0.22, "range": "0.36 eV, 225% of their mean size (0.36 eV without RPBE)", "signs": "differ"}, "rates": {"about": "By transition-state theory, at kT/h over the highest in free energy of the top and the two sides, with no tunnelling, diffusion or count of equivalent paths. Where two fragments meet, a constant is per site, and is to be multiplied by both coverages. The adsorbate's atoms vibrate harmonically on a rigid slab, with imaginary modes and those under 50 cm⁻¹ raised to that, which understates the entropy of what is loosely bound.", "°C": [200, 300, 400], "forward": {"rev-vdW-DF2_zero_point_change_to_the_top_eV": -0.01, "rev-vdW-DF2_prefactor_over_the_top_at_300_°C_per_s": "2.5e+12", "log10_rate_constant_per_s": {"rev-vdW-DF2": [9.7, 10.2, 10.5], "r²SCAN+rVV10": [10.1, 10.5, 10.8], "optB88-vdW": [9.4, 9.9, 10.3], "RPBE": [8.8, 9.5, 9.9], "range": [1.3, 1.0, 0.9], "range_without_RPBE": [0.7, 0.6, 0.5]}}, "backward": {"rev-vdW-DF2_zero_point_change_to_the_top_eV": 0.01, "rev-vdW-DF2_prefactor_over_the_top_at_300_°C_per_s": "6.9e+12", "log10_rate_constant_per_s": {"rev-vdW-DF2": [10.5, 11.0, 11.3], "r²SCAN+rVV10": [8.8, 9.5, 10.0], "optB88-vdW": [11.9, 12.0, 12.2], "RPBE": [11.3, 11.6, 11.8], "range": [3.1, 2.5, 2.2], "range_without_RPBE": [3.1, 2.5, 2.2]}}, "from_the_gas": {"about": "Of an ideal gas that is trapped at every collision, and then either leaves or takes this step, on 15 sites a nm².", "collisions_per_site_and_s_at_10_Pa": [9300.0, 8400.0, 7800.0], "log10_chance_per_collision": {"rev-vdW-DF2": [0.0, 0.0, 0.0], "r²SCAN+rVV10": [0.0, 0.0, 0.0], "optB88-vdW": [0.0, 0.0, 0.0], "RPBE": [-4.2, -4.3, -4.3], "range": [4.2, 4.3, 4.3], "range_without_RPBE": [0.0, 0.0, 0.0]}}}, "in_rev-vdW-DF2": {"apart": {"Al(CH3)2F*": "Al to 1 Al and 1 Ni; F to 1 Al", "Al(CH3)F*": "Al to 2 Al and 2 Ni; F to 1 Al", "CH3*": "C to 1 Al and 2 Ni"}, "along_the_path": {"before": {"eV_against_the_top_on_the_structures_mesh": -0.26, "parting_Al1–C2_Å": 1.98, "bonded": "Al to 2 Al and 1 Ni; F to 1 Al"}, "top": {"eV_against_the_top_on_the_structures_mesh": 0.0, "parting_Al1–C2_Å": 2.82, "bonded": "Al to 2 Al and 1 Ni; C to 1 Al; F to 1 Al"}, "after": {"eV_against_the_top_on_the_structures_mesh": -0.13, "parting_Al1–C2_Å": 3.89, "bonded": "Al to 2 Al and 2 Ni; C to 1 Al; F to 1 Al"}}, "at_the_top": {"bonds_to_the_slab_Å": {"Al1–Ni(s)": [2.28], "Al1–Al(s)": [2.84, 3.08], "C2–Al(s)": [2.06], "F10–Al(s)": [1.94]}, "own_bonds_Å": {"Al1–C6": 1.95, "Al1–F10": 1.81}, "bader_charge_e": -0.28, "bader_charges_e": {"Al1": 2.07, "C2": -0.71, "C6": -0.73, "F10": -0.96}, "work_function_eV": {"clean": 4.89, "with_it": 4.58}, "d_band_centre_of_the_bonded_atoms_when_clean_eV": -1.53, "largest_move_of_a_slab_atom_Å": 0.3, "wavenumbers_cm-1": "83i 69 79 84 93 121 137 147 211 234 310 407 496 545 624 636 659 668 1147 1177 1385 1394 1397 1406 2900 2935 2965 2996 3010 3021", "structure_Å": "Al1 0.00 0.00 2.00; C2 0.37 -2.78 2.34; H3 1.21 -2.28 2.87; H4 0.53 -3.86 2.48; H5 -0.58 -2.55 2.84; C6 -0.73 0.31 3.78; H7 -1.73 -0.15 3.88; H8 -0.85 1.39 3.96; H9 -0.07 -0.11 4.56; F10 1.81 -0.04 2.02; Al(s) 2.11 -0.20 0.11; Al(s) 0.35 -2.54 0.29; Ni(s) -0.50 -0.15 -0.22"}}, "notes": ["No barrier was sought between the gas and its adsorbed state."], "run_times": ["a search for a fragment's poses with the learned potential PET-MAD (74 atoms): 420 s on 16 vCPUs (AMD EPYC).", "a search for a step's saddles with the learned potential PET-MAD (74 atoms): 412 s on 16 vCPUs (AMD EPYC).", "rev-vdW-DF2 search for a saddle and its ends in our DFT code, with the learned potential PET-MAD choosing the steps, 2 runs (74 atoms): 455 to 509 s each on 16 vCPUs (AMD EPYC).", "rev-vdW-DF2 relaxation of a slab in our DFT code (64 atoms): 23 s on 16 vCPUs (AMD EPYC).", "rev-vdW-DF2 single point on a slab in our DFT code, with a search for lower electronic states, 3 runs (64 to 74 atoms): 12 to 200 s each on 16 vCPUs (AMD EPYC).", "r²SCAN+rVV10 single point on a slab in our DFT code, with a search for lower electronic states, 2 runs (64 to 74 atoms): 68 to 110 s each on 16 vCPUs (AMD EPYC).", "optB88-vdW single point on a slab in our DFT code, with a search for lower electronic states, 2 runs (64 to 74 atoms): 25 to 57 s each on 16 vCPUs (AMD EPYC, Intel Xeon).", "RPBE single point on a slab in our DFT code, with a search for lower electronic states, 2 runs (64 to 74 atoms): 17 to 41 s each on 16 vCPUs (AMD EPYC).", "searches for saddles and their ends with a learned potential, and not DFT (74 atoms): 38 s on one shared H100.", "rev-vdW-DF2 force constants of an adsorbate by finite differences in our DFT code, 2 runs (74 atoms): 352 to 454 s each on 16 vCPUs (AMD EPYC)."]}